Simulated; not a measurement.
{"formula": "La2Zn4Al3Si", "space_group": "P-4m2", "property": "Bader charges", "method": {"name": "r²SCAN, with Bader's analysis of the density", "program": "our DFT code", "known_error": "In our tests on over 100 crystals, our DFT code's and VASP's mean charges of an element differed by 0.01 e in the median, and by about 0.3 e at most, in perchlorates, where our DFT code's match a calculation with all the electrons."}, "notes": ["Sites are numbered by element in the order of the structure's list, and are given only where an element's atoms differ by 0.05 e or more.", "A Bader charge is not an oxidation state: in a salt it's usually smaller, and in an alloy it also counts how the atoms share the space.", "Our own script averages the atoms' charges, and gives any maximum of the density on a bond between two like atoms of a non-metal or metalloid to those atoms.", "Electrons between the atoms, as in an electride, count as an atom's unless the density has a maximum there."], "values": {"mean_charges_e": {"La": 1.41, "Zn": -1.03, "Al": 0.68, "Si": -0.73}, "charges_of_unlike_sites_e": {"Zn1": -1.04, "Zn2": -1.06, "Zn3": -1.01}, "mean_basin_volumes_Å3": {"La": 22.9, "Zn": 21.2, "Al": 14.4, "Si": 21.9}}, "structure": {"cell": {"a": 4.31, "c": 10.538}, "sites": [["La", "2g", 0, 0.5, 0.2516], ["Zn", "1a", 0, 0, 0], ["Zn", "1b", 0.5, 0.5, 0], ["Zn", "2g", 0, 0.5, 0.6321], ["Al", "1c", 0.5, 0.5, 0.5], ["Al", "2g", 0, 0.5, 0.8698], ["Si", "1d", 0, 0, 0.5]], "relaxed_in": "r²SCAN", "starting_structure": "a calculated one from the Alexandria database"}, "ground_state": {"method": "r²SCAN", "program": "our DFT code", "energy_above_hull_meV_per_atom": 56, "magnetic_order": "none"}, "run_times": {"this_property": ["Our DFT code, r²SCAN single point with Bader charges (10 atoms, 432 k-points): 36 s on 4 vCPUs (AMD EPYC)."]}}